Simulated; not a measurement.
{"material": "amorphous Ti₀.₇Si₀.₃O₁.₂₂N₀.₅₂ on GaN", "family": "amorphous insulators on GaN and silicon carbide", "design": {"channel": "GaN", "host": "Ti", "guest": "Si", "share": 0.3, "nitrogen": 0.3}, "what": "one periodic stack of amorphous Ti₀.₇Si₀.₃O₁.₂₂N₀.₅₂ and GaN(0001), with two interfaces", "formula": "Ga120Ti30H18N144O59Si13", "method": "Quenched from the melt with the learned potential PET-MAD, and partly relaxed in r²SCAN with the channel's inner planes held. The barriers use this stack's line-up, HSE06 edges for the channel, and dielectric-dependent PBE0 edges for the vibrating glass. The channel is two mirrored halves, whose backs are capped with hydrogen and face each other across a gap.", "check_against_measurements": {"summary": "Barriers for holes were compared with 18 photoemission values from three groups, mostly of simple oxides on GaN. A change of insulator within one group's values was 0.63 eV off, against 1.03 eV for predicting no change, but among the metal oxides alone it was hardly better than predicting no change. Barriers for electrons failed the same check (1.6 eV off, no better than no change), and oxynitrides, the interface's own dipole and the other properties are unchecked.", "properties": {"barrier for holes": {"bar": "missed, with an error in a change of 0.63 eV, where 0.5 was allowed and predicting no change gives 1.03", "least_change_taken_as_resolved": "0.65 eV"}}, "failed": {"barrier for electrons": "an error in a change of 1.63 eV, against a bar of 0.50 and 1.60 for predicting no change"}}, "known_limit": "Against 12 measured cases on GaN and SiC, ten of this method's conduction edges were within about 0.8 eV, as often high as low. MgO's was about 3 eV too low, and that of an oxide of Al and Ti 1.5 eV too high. So a change in the barrier for electrons between insulators was no better than predicting none.", "caveats": ["By our own rule, a cell is partly crystallised if its cations' strongest Bragg peak is over half a perfect crystal's. Glassy ones have 0.15 to 0.4 of it, and some lie between.", "The hybrid's gaps of these glasses can miss those of real films by about 2 eV either way. Silica's is 9.9 eV against a measured 8.9 (Afanas'ev and Stesmans, 2000), and MgO's barriers on GaN are 2.3 eV for holes and 0.1 for electrons, against a measured 1.2 and 2.8 (Supardan and colleagues, 2019)."], "against_photoemission": "This very pair wasn't compared. In the check's TiO₂ on GaN, the insulator's conduction edge over the channel's valence edge is 0.53 eV above one group's measured value, and the barrier for holes is 0.34 eV above one group's measured value. Nitrogen moves the valence edge, and this design may miss by another amount.", "quench_ps": 13.8, "partly_crystallised": false, "strongest_bragg_peak_of_the_cations": 0.244, "barriers_ev": {"electrons": 0.666, "holes": 0.088}, "r2scan_gap_at_one_k_point_ev": 1.685, "largest_force_left_ev_angstrom": 0.117, "structure_from_learned_potential": {"lattice_angstrom": [[9.567, 5.524, 0.0], [-9.567, 5.524, 0.0], [0.0, 0.0, 45.956]], "sites_fractional": [["Ga", 0.0032, 0.5038, 0.609], ["Ga", 0.1706, 0.8399, 0.6115], ["Ga", 0.9996, 0.9996, 0.6092], ["Ga", 0.1703, 0.34, 0.6093], ["Ga", 0.3369, 0.6706, 0.609], ["Ga", 0.3374, 0.1719, 0.6104], ["Ga", 0.503, 0.5016, 0.6101], ["Ga", 0.6706, 0.8346, 0.61], ["Ga", 0.5056, 0.0022, 0.6111], ["Ga", 0.6684, 0.3323, 0.6109], ["Ga", 0.8347, 0.6674, 0.6099], ["Ga", 0.8365, 0.1686, 0.6086], ["N", 0.1702, 0.6742, 0.5965], ["N", 0.3396, 0.005, 0.5975], ["N", 0.167, 0.1694, 0.5971], ["N", 0.3374, 0.5044, 0.5958], ["N", 0.5048, 0.8366, 0.5968], ["N", 0.5035, 0.3347, 0.5966], ["N", 0.6671, 0.6663, 0.596], ["N", 0.8365, 0.002, 0.5957], ["N", 0.6679, 0.1665, 0.5958], ["N", 0.8341, 0.5002, 0.5971], ["N", 0.0037, 0.8351, 0.5961], ["N", 0.0032, 0.3364, 0.5959], ["Ga", 0.1672, 0.6683, 0.5539], ["Ga", 0.3344, 0.0005, 0.5545], ["Ga", 0.1666, 0.1669, 0.5541], ["Ga", 0.3343, 0.5008, 0.5536], ["Ga", 0.5011, 0.8343, 0.554], ["Ga", 0.5006, 0.3334, 0.5541], ["Ga", 0.6665, 0.6664, 0.5539], ["Ga", 0.8337, 0.0, 0.5536], ["Ga", 0.6662, 0.1664, 0.5538], ["Ga", 0.8329, 0.4998, 0.5542], ["Ga", 0.0007, 0.8333, 0.5539], ["Ga", 0.0005, 0.3336, 0.5535], ["N", 0.0, 0.5, 0.5401], ["N", 0.1667, 0.8333, 0.5401], ["N", 0.0, 0.0, 0.5401], ["N", 0.1667, 0.3333, 0.5401], ["N", 0.3333, 0.6667, 0.5401], ["N", 0.3333, 0.1667, 0.5401], ["N", 0.5, 0.5, 0.5401], ["N", 0.6667, 0.8333, 0.5401], ["N", 0.5, 0.0, 0.5401], ["N", 0.6667, 0.3333, 0.5401], ["N", 0.8333, 0.6667, 0.5401], ["N", 0.8333, 0.1667, 0.5401], ["Ga", 0.0, 0.5, 0.4975], ["Ga", 0.1667, 0.8333, 0.4975], ["Ga", 0.0, 0.0, 0.4975], ["Ga", 0.1667, 0.3333, 0.4975], ["Ga", 0.3333, 0.6667, 0.4975], ["Ga", 0.3333, 0.1667, 0.4975], ["Ga", 0.5, 0.5, 0.4975], ["Ga", 0.6667, 0.8333, 0.4975], ["Ga", 0.5, 0.0, 0.4975], ["Ga", 0.6667, 0.3333, 0.4975], ["Ga", 0.8333, 0.6667, 0.4975], ["Ga", 0.8333, 0.1667, 0.4975], ["N", 0.1667, 0.6667, 0.4836], ["N", 0.3333, 1.0, 0.4836], ["N", 0.1667, 0.1667, 0.4836], ["N", 0.3333, 0.5, 0.4836], ["N", 0.5, 0.8333, 0.4836], ["N", 0.5, 0.3333, 0.4836], ["N", 0.6667, 0.6667, 0.4836], ["N", 0.8333, 1.0, 0.4836], ["N", 0.6667, 0.1667, 0.4836], ["N", 0.8333, 0.5, 0.4836], ["N", 0.0, 0.8333, 0.4836], ["N", 1.0, 0.3333, 0.4836], ["Ga", 0.1667, 0.6667, 0.441], ["Ga", 0.3333, 1.0, 0.441], ["Ga", 0.1667, 0.1667, 0.441], ["Ga", 0.3333, 0.5, 0.441], ["Ga", 0.5, 0.8333, 0.441], ["Ga", 0.5, 0.3333, 0.441], ["Ga", 0.6667, 0.6667, 0.441], ["Ga", 0.8333, 1.0, 0.441], ["Ga", 0.6667, 0.1667, 0.441], ["Ga", 0.8333, 0.5, 0.441], ["Ga", 0.0, 0.8333, 0.441], ["Ga", 1.0, 0.3333, 0.441], ["N", 0.0, 0.5, 0.4271], ["N", 0.1667, 0.8333, 0.4271], ["N", 0.0, 0.0, 0.4271], ["N", 0.1667, 0.3333, 0.4271], ["N", 0.3333, 0.6667, 0.4271], ["N", 0.3333, 0.1667, 0.4271], ["N", 0.5, 0.5, 0.4271], ["N", 0.6667, 0.8333, 0.4271], ["N", 0.5, 0.0, 0.4271], ["N", 0.6667, 0.3333, 0.4271], ["N", 0.8333, 0.6667, 0.4271], ["N", 0.8333, 0.1667, 0.4271], ["Ga", 0.0, 0.5, 0.3845], ["Ga", 0.1667, 0.8333, 0.3845], ["Ga", 0.0, 0.0, 0.3845], ["Ga", 0.1667, 0.3333, 0.3845], ["Ga", 0.3333, 0.6667, 0.3845], ["Ga", 0.3333, 0.1667, 0.3845], ["Ga", 0.5, 0.5, 0.3845], ["Ga", 0.6667, 0.8333, 0.3845], ["Ga", 0.5, 0.0, 0.3845], ["Ga", 0.6667, 0.3333, 0.3845], ["Ga", 0.8333, 0.6667, 0.3845], ["Ga", 0.8333, 0.1667, 0.3845], ["N", 0.1667, 0.6667, 0.3705], ["N", 0.3333, 1.0, 0.3705], ["N", 0.1667, 0.1667, 0.3705], ["N", 0.3333, 0.5, 0.3705], ["N", 0.5, 0.8333, 0.3705], ["N", 0.5, 0.3333, 0.3705], ["N", 0.6667, 0.6667, 0.3705], ["N", 0.8333, 1.0, 0.3705], ["N", 0.6667, 0.1667, 0.3705], ["N", 0.8333, 0.5, 0.3705], ["N", 0.0, 0.8333, 0.3705], ["N", 1.0, 0.3333, 0.3705], ["H", 0.3333, 1.0, 0.3483], ["H", 0.1667, 0.1667, 0.3483], ["H", 0.3333, 0.5, 0.3483], ["H", 0.5, 0.8333, 0.3483], ["H", 0.6667, 0.6667, 0.3483], ["H", 0.6667, 0.1667, 0.3483], ["H", 0.8333, 0.5, 0.3483], ["H", 0.0, 0.8333, 0.3483], ["H", 1.0, 0.3333, 0.3483], ["Ga", 0.9971, 0.4988, 0.0009], ["Ga", 0.1593, 0.8348, 0.0021], ["Ga", 0.9948, 0.0019, 0.0026], ["Ga", 0.1627, 0.3306, 0.9991], ["Ga", 0.3351, 0.6661, 0.9982], ["Ga", 0.3279, 0.163, 0.9991], ["Ga", 0.5012, 0.5019, 0.9992], ["Ga", 0.6619, 0.8314, 0.0026], ["Ga", 0.4847, 0.9949, 0.9988], ["Ga", 0.6649, 0.3362, 0.9978], ["Ga", 0.8282, 0.6643, 0.0028], ["Ga", 0.8259, 0.1654, 0.9997], ["N", 0.167, 0.6678, 0.0118], ["N", 0.3247, 0.9999, 0.0156], ["N", 0.1637, 0.1666, 0.0144], ["N", 0.3316, 0.4991, 0.0132], ["N", 0.4926, 0.8334, 0.014], ["N", 0.4967, 0.3325, 0.0128], ["N", 0.6614, 0.6639, 0.0159], ["N", 0.8271, 0.0011, 0.0146], ["N", 0.6565, 0.164, 0.0122], ["N", 0.8325, 0.4984, 0.015], ["N", 0.9938, 0.8335, 0.0158], ["N", 0.997, 0.3319, 0.0141], ["Ga", 0.1674, 0.6667, 0.056], ["Ga", 0.333, 0.0008, 0.0571], ["Ga", 0.1673, 0.1672, 0.0566], ["Ga", 0.3336, 0.4999, 0.056], ["Ga", 0.4982, 0.8335, 0.0564], ["Ga", 0.4999, 0.3334, 0.0558], ["Ga", 0.6656, 0.6658, 0.0574], ["Ga", 0.8325, 0.0005, 0.057], ["Ga", 0.6649, 0.1664, 0.0555], ["Ga", 0.833, 0.4991, 0.0569], ["Ga", 0.9993, 0.8334, 0.0575], ["Ga", 1.0, 0.3328, 0.0564], ["N", 0.0, 0.5, 0.0704], ["N", 0.1667, 0.8333, 0.0704], ["N", 0.0, 0.0, 0.0704], ["N", 0.1667, 0.3333, 0.0704], ["N", 0.3333, 0.6667, 0.0704], ["N", 0.3333, 0.1667, 0.0704], ["N", 0.5, 0.5, 0.0704], ["N", 0.6667, 0.8333, 0.0704], ["N", 0.5, 0.0, 0.0704], ["N", 0.6667, 0.3333, 0.0704], ["N", 0.8333, 0.6667, 0.0704], ["N", 0.8333, 0.1667, 0.0704], ["Ga", 0.0, 0.5, 0.113], ["Ga", 0.1667, 0.8333, 0.113], ["Ga", 0.0, 0.0, 0.113], ["Ga", 0.1667, 0.3333, 0.113], ["Ga", 0.3333, 0.6667, 0.113], ["Ga", 0.3333, 0.1667, 0.113], ["Ga", 0.5, 0.5, 0.113], ["Ga", 0.6667, 0.8333, 0.113], ["Ga", 0.5, 0.0, 0.113], ["Ga", 0.6667, 0.3333, 0.113], ["Ga", 0.8333, 0.6667, 0.113], ["Ga", 0.8333, 0.1667, 0.113], ["N", 0.1667, 0.6667, 0.127], ["N", 0.3333, 1.0, 0.127], ["N", 0.1667, 0.1667, 0.127], ["N", 0.3333, 0.5, 0.127], ["N", 0.5, 0.8333, 0.127], ["N", 0.5, 0.3333, 0.127], ["N", 0.6667, 0.6667, 0.127], ["N", 0.8333, 1.0, 0.127], ["N", 0.6667, 0.1667, 0.127], ["N", 0.8333, 0.5, 0.127], ["N", 0.0, 0.8333, 0.127], ["N", 1.0, 0.3333, 0.127], ["Ga", 0.1667, 0.6667, 0.1695], ["Ga", 0.3333, 1.0, 0.1695], ["Ga", 0.1667, 0.1667, 0.1695], ["Ga", 0.3333, 0.5, 0.1695], ["Ga", 0.5, 0.8333, 0.1695], ["Ga", 0.5, 0.3333, 0.1695], ["Ga", 0.6667, 0.6667, 0.1695], ["Ga", 0.8333, 1.0, 0.1695], ["Ga", 0.6667, 0.1667, 0.1695], ["Ga", 0.8333, 0.5, 0.1695], ["Ga", 0.0, 0.8333, 0.1695], ["Ga", 1.0, 0.3333, 0.1695], ["N", 0.0, 0.5, 0.1835], ["N", 0.1667, 0.8333, 0.1835], ["N", 0.0, 0.0, 0.1835], ["N", 0.1667, 0.3333, 0.1835], ["N", 0.3333, 0.6667, 0.1835], ["N", 0.3333, 0.1667, 0.1835], ["N", 0.5, 0.5, 0.1835], ["N", 0.6667, 0.8333, 0.1835], ["N", 0.5, 0.0, 0.1835], ["N", 0.6667, 0.3333, 0.1835], ["N", 0.8333, 0.6667, 0.1835], ["N", 0.8333, 0.1667, 0.1835], ["Ga", 0.0, 0.5, 0.2261], ["Ga", 0.1667, 0.8333, 0.2261], ["Ga", 0.0, 0.0, 0.2261], ["Ga", 0.1667, 0.3333, 0.2261], ["Ga", 0.3333, 0.6667, 0.2261], ["Ga", 0.3333, 0.1667, 0.2261], ["Ga", 0.5, 0.5, 0.2261], ["Ga", 0.6667, 0.8333, 0.2261], ["Ga", 0.5, 0.0, 0.2261], ["Ga", 0.6667, 0.3333, 0.2261], ["Ga", 0.8333, 0.6667, 0.2261], ["Ga", 0.8333, 0.1667, 0.2261], ["N", 0.1667, 0.6667, 0.24], ["N", 0.3333, 1.0, 0.24], ["N", 0.1667, 0.1667, 0.24], ["N", 0.3333, 0.5, 0.24], ["N", 0.5, 0.8333, 0.24], ["N", 0.5, 0.3333, 0.24], ["N", 0.6667, 0.6667, 0.24], ["N", 0.8333, 1.0, 0.24], ["N", 0.6667, 0.1667, 0.24], ["N", 0.8333, 0.5, 0.24], ["N", 0.0, 0.8333, 0.24], ["N", 1.0, 0.3333, 0.24], ["H", 0.3333, 1.0, 0.2622], ["H", 0.1667, 0.1667, 0.2622], ["H", 0.3333, 0.5, 0.2622], ["H", 0.5, 0.8333, 0.2622], ["H", 0.6667, 0.6667, 0.2622], ["H", 0.6667, 0.1667, 0.2622], ["H", 0.8333, 0.5, 0.2622], ["H", 0.0, 0.8333, 0.2622], ["H", 1.0, 0.3333, 0.2622], ["N", 0.0179, 0.3266, 0.9143], ["O", 0.477, 0.4683, 0.6497], ["Ti", 0.9589, 0.154, 0.9365], ["O", 0.3431, 0.5084, 0.7004], ["Ti", 0.9904, 0.8541, 0.7875], ["N", 0.8305, 0.679, 0.9621], ["N", 0.9329, 0.447, 0.7459], ["Si", 0.2658, 0.3295, 0.8719], ["O", 0.9443, 0.8312, 0.9161], ["N", 0.5022, 0.7881, 0.7049], ["Ti", 0.1857, 0.6721, 0.7984], ["N", 0.2174, 0.4522, 0.8631], ["O", 0.7635, 0.7704, 0.8745], ["Ti", 0.2102, 0.0833, 0.8314], ["Ti", 0.7234, 0.1937, 0.8707], ["Si", 0.9195, 0.3151, 0.7232], ["O", 0.7779, 0.2346, 0.704], ["O", 0.4007, 0.9499, 0.9624], ["N", 0.8342, 0.1838, 0.9583], ["Si", 0.5226, 0.7219, 0.7886], ["O", 0.826, 0.1688, 0.6483], ["Si", 0.9623, 0.8356, 0.9504], ["N", 0.3803, 0.1808, 0.8081], ["O", 0.1269, 0.699, 0.8327], ["O", 0.1999, 0.9486, 0.8524], ["N", 0.1965, 0.2007, 0.7521], ["N", 0.5614, 0.0169, 0.8226], ["Ti", 0.7127, 0.7696, 0.8306], ["O", 0.9432, 0.1974, 0.7392], ["O", 0.5638, 0.7893, 0.8525], ["O", 0.6258, 0.8024, 0.9643], ["O", 0.8431, 0.0131, 0.9115], ["O", 0.361, 0.8335, 0.8632], ["O", 0.1991, 0.3861, 0.6497], ["Ti", 0.6878, 0.047, 0.7908], ["O", 0.8891, 0.53, 0.8013], ["O", 0.1926, 0.8921, 0.6511], ["N", 0.259, 0.9279, 0.9109], ["O", 0.1208, 0.8117, 0.7851], ["O", 0.7291, 0.551, 0.8467], ["Ti", 0.1683, 0.525, 0.67], ["O", 0.8848, 0.7694, 0.8196], ["Si", 0.8299, 0.8232, 0.6617], ["Ti", 0.6936, 0.1739, 0.6681], ["O", 0.3073, 0.1816, 0.6506], ["O", 0.0357, 0.5143, 0.6484], ["O", 0.9727, 0.9837, 0.9617], ["Si", 0.5128, 0.6737, 0.9456], ["N", 0.5226, 0.5153, 0.9542], ["Ti", 0.2027, 0.8244, 0.8795], ["N", 0.3203, 0.1478, 0.9569], ["Ti", 0.145, 0.4901, 0.9352], ["O", 0.3989, 0.9417, 0.7086], ["Ti", 0.169, 0.023, 0.6693], ["Ti", 0.5539, 0.1878, 0.8182], ["O", 0.5674, 0.9879, 0.7592], ["Si", 0.2912, 0.9832, 0.9452], ["Ti", 0.9293, 0.6265, 0.8368], ["Ti", 0.0944, 0.6152, 0.7259], ["O", 0.6371, 0.0178, 0.8843], ["O", 0.5514, 0.7331, 0.9126], ["Si", 0.5393, 0.4185, 0.7311], ["N", 0.0652, 0.0485, 0.8022], ["Si", 0.6963, 0.5321, 0.9445], ["O", 0.8242, 0.6521, 0.7606], ["Ti", 0.0501, 0.4266, 0.8766], ["O", 0.7036, 0.8398, 0.6491], ["Si", 0.2393, 0.1779, 0.7184], ["Ti", 0.388, 0.5261, 0.833], ["Ti", 0.8849, 0.7636, 0.7289], ["Ti", 0.9706, 0.1272, 0.8343], ["Ti", 0.9105, 0.3616, 0.8143], ["N", 0.7178, 0.5497, 0.9074], ["O", 0.2081, 0.0228, 0.7086], ["N", 0.6038, 0.2602, 0.8558], ["Ti", 0.4056, 0.8349, 0.6775], ["O", 0.6626, 0.2979, 0.6503], ["O", 0.2386, 0.7084, 0.7525], ["O", 0.0904, 0.4811, 0.8], ["N", 0.6815, 0.8709, 0.7947], ["O", 0.7746, 0.306, 0.9023], ["O", 0.291, 0.3016, 0.9059], ["Si", 0.4756, 0.634, 0.7183], ["N", 0.7208, 0.2702, 0.793], ["O", 0.4685, 0.6765, 0.754], ["O", 0.3352, 0.6823, 0.6494], ["N", 0.5571, 0.6168, 0.8105], ["O", 0.4084, 0.3013, 0.7107], ["O", 0.3482, 0.6293, 0.9558], ["O", 0.5872, 0.5765, 0.7188], ["O", 0.2833, 0.3926, 0.8057], ["O", 0.0574, 0.43, 0.704], ["O", 0.974, 0.7069, 0.8753], ["O", 0.1246, 0.8632, 0.9614], ["Ti", 0.8319, 0.3365, 0.94], ["O", 0.1652, 0.2062, 0.6909], ["Ti", 0.4295, 0.8539, 0.7374], ["O", 0.9853, 0.9678, 0.6514], ["Ti", 0.7903, 0.4483, 0.7658], ["N", 0.4374, 0.42, 0.8585], ["O", 0.0119, 0.7189, 0.7176], ["O", 0.906, 0.1694, 0.7959], ["O", 0.9301, 0.4687, 0.8509], ["N", 0.7026, 0.3857, 0.9573], ["Ti", 0.3279, 0.2855, 0.7841], ["Si", 0.4667, 0.85, 0.8379], ["Si", 0.8456, 0.7072, 0.8933], ["O", 0.8261, 0.9709, 0.844], ["O", 0.5244, 0.995, 0.6532], ["O", 0.2163, 0.6848, 0.694], ["N", 0.1463, 0.1772, 0.8557], ["O", 0.4791, 0.4079, 0.7634], ["N", 0.9035, 0.2465, 0.8501], ["N", 0.3845, 0.7276, 0.8084], ["Ti", 0.3278, 0.3137, 0.9437], ["O", 0.9521, 0.9286, 0.7516], ["N", 0.1681, 0.3196, 0.9575], ["Ti", 0.609, 0.4285, 0.8708], ["O", 0.6674, 0.3932, 0.7336], ["Ti", 0.3324, 0.3686, 0.6723], ["Ti", 0.6863, 0.884, 0.8909], ["Ti", 0.0089, 0.1144, 0.7653], ["O", 0.829, 0.8193, 0.6967], ["O", 0.008, 0.4899, 0.9592], ["O", 0.1387, 0.5883, 0.9034], ["O", 0.836, 0.6905, 0.6491]]}, "structure_after_r2scan": {"lattice_angstrom": [[9.567, 5.524, 0.0], [-9.567, 5.524, 0.0], [0.0, 0.0, 45.956]], "sites_fractional": [["Ga", 0.0038, 0.5037, 0.6094], ["Ga", 0.1711, 0.8398, 0.6116], ["Ga", 0.0006, 0.9997, 0.6097], ["Ga", 0.1712, 0.3399, 0.6098], ["Ga", 0.3376, 0.6704, 0.6095], ["Ga", 0.3383, 0.1715, 0.6105], ["Ga", 0.5038, 0.5014, 0.6103], ["Ga", 0.6716, 0.8345, 0.6103], ["Ga", 0.5063, 0.0014, 0.6121], ["Ga", 0.6693, 0.3315, 0.6116], ["Ga", 0.8355, 0.6677, 0.6103], ["Ga", 0.8372, 0.1682, 0.6089], ["N", 0.1708, 0.6737, 0.5966], ["N", 0.341, 0.005, 0.5976], ["N", 0.1679, 0.1693, 0.5973], ["N", 0.3381, 0.5041, 0.5959], ["N", 0.5056, 0.8364, 0.597], ["N", 0.5047, 0.3346, 0.5968], ["N", 0.6679, 0.6662, 0.596], ["N", 0.8375, 0.0018, 0.5958], ["N", 0.6684, 0.1659, 0.5961], ["N", 0.8346, 0.5001, 0.5974], ["N", 0.0044, 0.8354, 0.5961], ["N", 0.0042, 0.3364, 0.5961], ["Ga", 0.1673, 0.6683, 0.5541], ["Ga", 0.3348, 0.0006, 0.5547], ["Ga", 0.1665, 0.1669, 0.5543], ["Ga", 0.3344, 0.5008, 0.5538], ["Ga", 0.5012, 0.8344, 0.5543], ["Ga", 0.501, 0.3335, 0.5543], ["Ga", 0.6665, 0.6664, 0.554], ["Ga", 0.8338, 0.0001, 0.5537], ["Ga", 0.6661, 0.1662, 0.5541], ["Ga", 0.8329, 0.4998, 0.5544], ["Ga", 0.0008, 0.8334, 0.554], ["Ga", 0.0006, 0.3336, 0.5538], ["N", 0.0, 0.5, 0.5401], ["N", 0.1667, 0.8333, 0.5401], ["N", 0.0, 0.0, 0.5401], ["N", 0.1667, 0.3333, 0.5401], ["N", 0.3333, 0.6667, 0.5401], ["N", 0.3333, 0.1667, 0.5401], ["N", 0.5, 0.5, 0.5401], ["N", 0.6667, 0.8333, 0.5401], ["N", 0.5, 0.0, 0.5401], ["N", 0.6667, 0.3333, 0.5401], ["N", 0.8333, 0.6667, 0.5401], ["N", 0.8333, 0.1667, 0.5401], ["Ga", 0.0, 0.5, 0.4975], ["Ga", 0.1667, 0.8333, 0.4975], ["Ga", 0.0, 0.0, 0.4975], ["Ga", 0.1667, 0.3333, 0.4975], ["Ga", 0.3333, 0.6667, 0.4975], ["Ga", 0.3333, 0.1667, 0.4975], ["Ga", 0.5, 0.5, 0.4975], ["Ga", 0.6667, 0.8333, 0.4975], ["Ga", 0.5, 0.0, 0.4975], ["Ga", 0.6667, 0.3333, 0.4975], ["Ga", 0.8333, 0.6667, 0.4975], ["Ga", 0.8333, 0.1667, 0.4975], ["N", 0.1667, 0.6667, 0.4836], ["N", 0.3333, 1.0, 0.4836], ["N", 0.1667, 0.1667, 0.4836], ["N", 0.3333, 0.5, 0.4836], ["N", 0.5, 0.8333, 0.4836], ["N", 0.5, 0.3333, 0.4836], ["N", 0.6667, 0.6667, 0.4836], ["N", 0.8333, 1.0, 0.4836], ["N", 0.6667, 0.1667, 0.4836], ["N", 0.8333, 0.5, 0.4836], ["N", 0.0, 0.8333, 0.4836], ["N", 1.0, 0.3333, 0.4836], ["Ga", 0.1667, 0.6667, 0.441], ["Ga", 0.3333, 1.0, 0.441], ["Ga", 0.1667, 0.1667, 0.441], ["Ga", 0.3333, 0.5, 0.441], ["Ga", 0.5, 0.8333, 0.441], ["Ga", 0.5, 0.3333, 0.441], ["Ga", 0.6667, 0.6667, 0.441], ["Ga", 0.8333, 1.0, 0.441], ["Ga", 0.6667, 0.1667, 0.441], ["Ga", 0.8333, 0.5, 0.441], ["Ga", 0.0, 0.8333, 0.441], ["Ga", 1.0, 0.3333, 0.441], ["N", 0.0, 0.5, 0.4271], ["N", 0.1667, 0.8333, 0.4271], ["N", 0.0, 0.0, 0.4271], ["N", 0.1667, 0.3333, 0.4271], ["N", 0.3333, 0.6667, 0.4271], ["N", 0.3333, 0.1667, 0.4271], ["N", 0.5, 0.5, 0.4271], ["N", 0.6667, 0.8333, 0.4271], ["N", 0.5, 0.0, 0.4271], ["N", 0.6667, 0.3333, 0.4271], ["N", 0.8333, 0.6667, 0.4271], ["N", 0.8333, 0.1667, 0.4271], ["Ga", 0.0, 0.5, 0.3845], ["Ga", 0.1667, 0.8333, 0.3845], ["Ga", 0.0, 0.0, 0.3845], ["Ga", 0.1667, 0.3333, 0.3845], ["Ga", 0.3333, 0.6667, 0.3845], ["Ga", 0.3333, 0.1667, 0.3845], ["Ga", 0.5, 0.5, 0.3845], ["Ga", 0.6667, 0.8333, 0.3845], ["Ga", 0.5, 0.0, 0.3845], ["Ga", 0.6667, 0.3333, 0.3845], ["Ga", 0.8333, 0.6667, 0.3845], ["Ga", 0.8333, 0.1667, 0.3845], ["N", 0.1667, 0.6667, 0.3705], ["N", 0.3333, 1.0, 0.3705], ["N", 0.1667, 0.1667, 0.3705], ["N", 0.3333, 0.5, 0.3705], ["N", 0.5, 0.8333, 0.3705], ["N", 0.5, 0.3333, 0.3705], ["N", 0.6667, 0.6667, 0.3705], ["N", 0.8333, 1.0, 0.3705], ["N", 0.6667, 0.1667, 0.3705], ["N", 0.8333, 0.5, 0.3705], ["N", 0.0, 0.8333, 0.3705], ["N", 1.0, 0.3333, 0.3705], ["H", 0.3333, 1.0, 0.3483], ["H", 0.1667, 0.1667, 0.3483], ["H", 0.3333, 0.5, 0.3483], ["H", 0.5, 0.8333, 0.3483], ["H", 0.6667, 0.6667, 0.3483], ["H", 0.6667, 0.1667, 0.3483], ["H", 0.8333, 0.5, 0.3483], ["H", 0.0, 0.8333, 0.3483], ["H", 1.0, 0.3333, 0.3483], ["Ga", 0.9979, 0.4972, 0.0003], ["Ga", 0.1612, 0.8339, 0.0016], ["Ga", 0.9959, 1.0, 0.0021], ["Ga", 0.1648, 0.3299, 0.9987], ["Ga", 0.3364, 0.6649, 0.9977], ["Ga", 0.3288, 0.1613, 0.999], ["Ga", 0.5025, 0.5007, 0.9988], ["Ga", 0.6624, 0.8297, 0.0022], ["Ga", 0.4861, 0.9936, 0.9987], ["Ga", 0.666, 0.335, 0.998], ["Ga", 0.8296, 0.6633, 0.0026], ["Ga", 0.8276, 0.1642, 0.9993], ["N", 0.168, 0.6666, 0.0115], ["N", 0.3259, 0.9985, 0.0154], ["N", 0.1645, 0.165, 0.0142], ["N", 0.3334, 0.4987, 0.013], ["N", 0.4938, 0.8324, 0.0138], ["N", 0.4974, 0.3315, 0.0127], ["N", 0.6628, 0.6628, 0.0157], ["N", 0.8284, 0.9993, 0.0143], ["N", 0.658, 0.1628, 0.0121], ["N", 0.8341, 0.4974, 0.0149], ["N", 0.9957, 0.8326, 0.0156], ["N", 0.9986, 0.3309, 0.0138], ["Ga", 0.1675, 0.6666, 0.0558], ["Ga", 0.333, 0.0007, 0.057], ["Ga", 0.1672, 0.1671, 0.0564], ["Ga", 0.3338, 0.4999, 0.0557], ["Ga", 0.4982, 0.8333, 0.0562], ["Ga", 0.4999, 0.3334, 0.0556], ["Ga", 0.6656, 0.6655, 0.0572], ["Ga", 0.8326, 0.0003, 0.0567], ["Ga", 0.665, 0.1662, 0.0554], ["Ga", 0.8333, 0.4991, 0.0568], ["Ga", 0.9994, 0.8334, 0.0574], ["Ga", 0.0002, 0.3327, 0.0562], ["N", 0.0, 0.5, 0.0704], ["N", 0.1667, 0.8333, 0.0704], ["N", 0.0, 0.0, 0.0704], ["N", 0.1667, 0.3333, 0.0704], ["N", 0.3333, 0.6667, 0.0704], ["N", 0.3333, 0.1667, 0.0704], ["N", 0.5, 0.5, 0.0704], ["N", 0.6667, 0.8333, 0.0704], ["N", 0.5, 0.0, 0.0704], ["N", 0.6667, 0.3333, 0.0704], ["N", 0.8333, 0.6667, 0.0704], ["N", 0.8333, 0.1667, 0.0704], ["Ga", 0.0, 0.5, 0.113], ["Ga", 0.1667, 0.8333, 0.113], ["Ga", 0.0, 0.0, 0.113], ["Ga", 0.1667, 0.3333, 0.113], ["Ga", 0.3333, 0.6667, 0.113], ["Ga", 0.3333, 0.1667, 0.113], ["Ga", 0.5, 0.5, 0.113], ["Ga", 0.6667, 0.8333, 0.113], ["Ga", 0.5, 0.0, 0.113], ["Ga", 0.6667, 0.3333, 0.113], ["Ga", 0.8333, 0.6667, 0.113], ["Ga", 0.8333, 0.1667, 0.113], ["N", 0.1667, 0.6667, 0.127], ["N", 0.3333, 1.0, 0.127], ["N", 0.1667, 0.1667, 0.127], ["N", 0.3333, 0.5, 0.127], ["N", 0.5, 0.8333, 0.127], ["N", 0.5, 0.3333, 0.127], ["N", 0.6667, 0.6667, 0.127], ["N", 0.8333, 1.0, 0.127], ["N", 0.6667, 0.1667, 0.127], ["N", 0.8333, 0.5, 0.127], ["N", 0.0, 0.8333, 0.127], ["N", 1.0, 0.3333, 0.127], ["Ga", 0.1667, 0.6667, 0.1695], ["Ga", 0.3333, 1.0, 0.1695], ["Ga", 0.1667, 0.1667, 0.1695], ["Ga", 0.3333, 0.5, 0.1695], ["Ga", 0.5, 0.8333, 0.1695], ["Ga", 0.5, 0.3333, 0.1695], ["Ga", 0.6667, 0.6667, 0.1695], ["Ga", 0.8333, 1.0, 0.1695], ["Ga", 0.6667, 0.1667, 0.1695], ["Ga", 0.8333, 0.5, 0.1695], ["Ga", 0.0, 0.8333, 0.1695], ["Ga", 1.0, 0.3333, 0.1695], ["N", 0.0, 0.5, 0.1835], ["N", 0.1667, 0.8333, 0.1835], ["N", 0.0, 0.0, 0.1835], ["N", 0.1667, 0.3333, 0.1835], ["N", 0.3333, 0.6667, 0.1835], ["N", 0.3333, 0.1667, 0.1835], ["N", 0.5, 0.5, 0.1835], ["N", 0.6667, 0.8333, 0.1835], ["N", 0.5, 0.0, 0.1835], ["N", 0.6667, 0.3333, 0.1835], ["N", 0.8333, 0.6667, 0.1835], ["N", 0.8333, 0.1667, 0.1835], ["Ga", 0.0, 0.5, 0.2261], ["Ga", 0.1667, 0.8333, 0.2261], ["Ga", 0.0, 0.0, 0.2261], ["Ga", 0.1667, 0.3333, 0.2261], ["Ga", 0.3333, 0.6667, 0.2261], ["Ga", 0.3333, 0.1667, 0.2261], ["Ga", 0.5, 0.5, 0.2261], ["Ga", 0.6667, 0.8333, 0.2261], ["Ga", 0.5, 0.0, 0.2261], ["Ga", 0.6667, 0.3333, 0.2261], ["Ga", 0.8333, 0.6667, 0.2261], ["Ga", 0.8333, 0.1667, 0.2261], ["N", 0.1667, 0.6667, 0.24], ["N", 0.3333, 1.0, 0.24], ["N", 0.1667, 0.1667, 0.24], ["N", 0.3333, 0.5, 0.24], ["N", 0.5, 0.8333, 0.24], ["N", 0.5, 0.3333, 0.24], ["N", 0.6667, 0.6667, 0.24], ["N", 0.8333, 1.0, 0.24], ["N", 0.6667, 0.1667, 0.24], ["N", 0.8333, 0.5, 0.24], ["N", 0.0, 0.8333, 0.24], ["N", 1.0, 0.3333, 0.24], ["H", 0.3333, 1.0, 0.2622], ["H", 0.1667, 0.1667, 0.2622], ["H", 0.3333, 0.5, 0.2622], ["H", 0.5, 0.8333, 0.2622], ["H", 0.6667, 0.6667, 0.2622], ["H", 0.6667, 0.1667, 0.2622], ["H", 0.8333, 0.5, 0.2622], ["H", 0.0, 0.8333, 0.2622], ["H", 1.0, 0.3333, 0.2622], ["N", 0.0206, 0.3187, 0.9133], ["O", 0.4803, 0.47, 0.6498], ["Ti", 0.9581, 0.146, 0.9356], ["O", 0.3499, 0.5049, 0.701], ["Ti", 0.9851, 0.8334, 0.7868], ["N", 0.8333, 0.676, 0.9619], ["N", 0.9394, 0.4383, 0.7465], ["Si", 0.27, 0.3154, 0.8711], ["O", 0.9463, 0.8266, 0.9156], ["N", 0.5045, 0.7841, 0.7055], ["Ti", 0.1873, 0.6604, 0.7996], ["N", 0.2254, 0.4415, 0.8632], ["O", 0.7648, 0.7586, 0.8742], ["Ti", 0.2076, 0.0649, 0.8293], ["Ti", 0.7288, 0.1852, 0.8706], ["Si", 0.9255, 0.3068, 0.7235], ["O", 0.783, 0.2281, 0.7044], ["O", 0.4034, 0.9482, 0.9623], ["N", 0.8354, 0.1788, 0.958], ["Si", 0.5255, 0.7132, 0.7889], ["O", 0.828, 0.1657, 0.6485], ["Si", 0.9651, 0.8324, 0.9499], ["N", 0.3828, 0.17, 0.8078], ["O", 0.135, 0.6824, 0.8349], ["O", 0.1991, 0.933, 0.8513], ["N", 0.2069, 0.1951, 0.7529], ["N", 0.5695, 0.0104, 0.8223], ["Ti", 0.719, 0.7635, 0.8309], ["O", 0.9506, 0.1901, 0.7394], ["O", 0.5684, 0.7822, 0.8526], ["O", 0.6265, 0.7981, 0.964], ["O", 0.845, 0.0072, 0.911], ["O", 0.3686, 0.8294, 0.8634], ["O", 0.2004, 0.3839, 0.65], ["Ti", 0.6942, 0.0356, 0.7903], ["O", 0.907, 0.5305, 0.8006], ["O", 0.193, 0.8919, 0.6509], ["N", 0.2638, 0.9258, 0.9103], ["O", 0.1248, 0.8039, 0.7877], ["O", 0.7355, 0.5357, 0.8468], ["Ti", 0.1669, 0.5223, 0.6701], ["O", 0.8878, 0.7593, 0.8205], ["Si", 0.8327, 0.8255, 0.662], ["Ti", 0.6969, 0.1708, 0.6686], ["O", 0.3094, 0.1822, 0.6505], ["O", 0.0328, 0.5105, 0.6487], ["O", 0.9751, 0.9807, 0.9612], ["Si", 0.5138, 0.6685, 0.9454], ["N", 0.5246, 0.5114, 0.9543], ["Ti", 0.2087, 0.8175, 0.8793], ["N", 0.3222, 0.1447, 0.9568], ["Ti", 0.1454, 0.482, 0.9352], ["O", 0.3981, 0.9346, 0.7097], ["Ti", 0.1726, 0.0235, 0.6694], ["Ti", 0.5584, 0.1796, 0.8176], ["O", 0.5687, 0.9797, 0.7594], ["Si", 0.2948, 0.9807, 0.9445], ["Ti", 0.9357, 0.6174, 0.8373], ["Ti", 0.0947, 0.6075, 0.7267], ["O", 0.639, 0.0083, 0.8838], ["O", 0.5535, 0.7258, 0.9124], ["Si", 0.5514, 0.419, 0.731], ["N", 0.0579, 0.0323, 0.8016], ["Si", 0.699, 0.5277, 0.9444], ["O", 0.8327, 0.6557, 0.7627], ["Ti", 0.0596, 0.4226, 0.8761], ["O", 0.7059, 0.8412, 0.6492], ["Si", 0.2496, 0.1781, 0.7189], ["Ti", 0.3949, 0.5163, 0.8338], ["Ti", 0.8818, 0.7538, 0.7285], ["Ti", 0.9728, 0.1181, 0.834], ["Ti", 0.9156, 0.3519, 0.8141], ["N", 0.7231, 0.5422, 0.9075], ["O", 0.2191, 0.0241, 0.708], ["N", 0.6079, 0.2488, 0.8554], ["Ti", 0.407, 0.8311, 0.6786], ["O", 0.6661, 0.2955, 0.6508], ["O", 0.2379, 0.6993, 0.7531], ["O", 0.0968, 0.4687, 0.8014], ["N", 0.6857, 0.8618, 0.7942], ["O", 0.7703, 0.2953, 0.9026], ["O", 0.2904, 0.2891, 0.9056], ["Si", 0.4814, 0.6312, 0.7188], ["N", 0.7261, 0.2718, 0.7931], ["O", 0.4705, 0.6688, 0.7544], ["O", 0.3344, 0.6802, 0.6497], ["N", 0.5636, 0.6109, 0.8109], ["O", 0.4188, 0.3018, 0.7108], ["O", 0.3495, 0.6257, 0.9557], ["O", 0.597, 0.5781, 0.7192], ["O", 0.2923, 0.3865, 0.8061], ["O", 0.061, 0.424, 0.704], ["O", 0.9783, 0.6979, 0.8758], ["O", 0.1274, 0.8606, 0.9609], ["Ti", 0.8302, 0.3301, 0.9399], ["O", 0.1732, 0.2075, 0.6919], ["Ti", 0.4293, 0.8455, 0.7383], ["O", 0.9878, 0.9699, 0.6516], ["Ti", 0.7976, 0.4426, 0.7666], ["N", 0.4436, 0.4078, 0.8586], ["O", 0.0104, 0.7103, 0.7179], ["O", 0.9064, 0.1601, 0.7961], ["O", 0.9303, 0.4564, 0.851], ["N", 0.7033, 0.381, 0.9576], ["Ti", 0.3419, 0.2844, 0.7841], ["Si", 0.4717, 0.8437, 0.8378], ["Si", 0.8496, 0.6995, 0.8933], ["O", 0.8297, 0.9621, 0.8449], ["O", 0.5254, 0.9927, 0.6538], ["O", 0.2179, 0.6796, 0.6945], ["N", 0.1537, 0.1664, 0.8538], ["O", 0.4946, 0.4051, 0.7638], ["N", 0.9095, 0.2388, 0.8503], ["N", 0.3898, 0.7218, 0.8085], ["Ti", 0.3294, 0.3087, 0.9432], ["O", 0.9615, 0.9211, 0.7502], ["N", 0.1742, 0.3195, 0.9571], ["Ti", 0.6152, 0.4162, 0.871], ["O", 0.6838, 0.4002, 0.7326], ["Ti", 0.3361, 0.3687, 0.6726], ["Ti", 0.6873, 0.875, 0.8902], ["Ti", 0.0168, 0.1028, 0.7653], ["O", 0.8326, 0.822, 0.6969], ["O", 0.0088, 0.4842, 0.9588], ["O", 0.1445, 0.5805, 0.903], ["O", 0.8384, 0.6925, 0.6493]]}, "definitions": "The barrier for holes is the channel's valence edge less the insulator's, and that for electrons is the insulator's conduction edge less the channel's. By our own rule, the glass's valence edge passes over one filled level for every 20 anions, which in oxides usually puts it 0.2 to 0.7 eV under the highest, and with nitrogen can put it further. Its conduction edge passes over up to as many empty levels that are spread over fewer than ten atoms.", "run_times": ["r²SCAN and HSE06 on the channel's crystal (4 atoms): 11 s on 16 vCPUs (Intel Xeon).", "melt, quench and vibrations of the glass with PET-MAD, 6 runs (110 atoms): 1,357 to 1,511 s each on 4 vCPUs (Intel Xeon).", "r²SCAN relaxation of the glass in the DFT code, 6 runs (110 atoms): 198 to 431 s each on 16 vCPUs (AMD EPYC, Intel Xeon).", "levels of the glass in the DFT code, once with HSE06 and twice with dielectric-dependent PBE0, 6 runs (110 atoms): 346 to 658 s each on 16 vCPUs (AMD EPYC, Intel Xeon).", "melt and quench of the insulator on the channel with PET-MAD, 10 runs (294 atoms): 707 to 3,909 s each on 16 vCPUs (AMD EPYC, Intel Xeon).", "r²SCAN relaxation of the stack in the DFT code, 10 runs (384 atoms): 303 to 1,377 s each on 16 vCPUs (AMD EPYC, Intel Xeon)."]}